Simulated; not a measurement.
{"material": "amorphous SiO₂/largely crystalline HfO₂ with an oxide layer of 75% Na and 25% Mo", "family": "dipole layers between amorphous silica and largely crystalline hafnia", "design": {"dopant": "Na", "codopant": "Mo", "share": 25}, "added_cations_1e14_per_cm2": {"Mo": 1.81, "Na": 5.44}, "method": "Learned potentials made this structure. NEP89 quenched the two films, and PET-MAD relaxed them, and then, with every mass set to 25 u, melted the middle of the stack at 5000 K, held it at 3200 K for 4.5 ps, cooled it to 1400 K in 9 ps and then to 100 K, and relaxed it. r²SCAN at 500 eV (PAW, Γ point, dipole correction) then relaxed it for up to 12 steps, towards 0.12 eV/Å. Atoms tagged 0 stayed where the potentials put them, and those tagged 2 moved as one body. The undoped stacks' and crystalline oxides' values were calculated beforehand in the DFT code, with the same PAW files. A threshold shift is the vacuum step of a blank, which is the same stack with a layer of HfO₂, less this stack's.", "check_against_measurements": "This method missed its check: for six elements, differences between mean shifts were 0.32 V off, where 0.25 was allowed and predicting no change gives 0.44. That supports a large change's direction, and not its size. The other quantities are unchecked. No measured shift was compared for Mo. No measured shift was compared for Na.", "limits": "There is no silicon channel, gate metal or fixed charge, and the layer was put at the interface by hand. The potentials have no explicit long-range electrostatics. PET-MAD's energies favour large dipoles more than r²SCAN's do, so it probably exaggerates differences between layers. The slab's free faces can set its gap. The melt's height is fixed by an assumed volume for each oxide, which the added thickness mostly repeats.", "note": "This is one small glass. Its step scatters from glass to glass by 0.6 to 1.2 V, depending on the layer, so only the mean of many is a prediction. A state's shares are as the DFT code divides it among the atoms, and another division would give other shares.", "zero_of_the_shifts": "The blank only adds HfO₂ to HfO₂, which should shift nothing, yet its vacuum step lies 0.26 ± 0.05 V from that of the stack with no layer, for an unknown cause. So the zero of these shifts is unsure by about that much, and those from the blank were mostly more negative than the measured ones.", "threshold_shift_of_all_cells_V": {"mean": -1.388, "standard_error": 0.07, "cells": 127, "mean_from_the_stack_with_no_layer": -1.122}, "r2SCAN": {"vacuum_step_hafnia_less_silica_eV": -0.955, "slab_gap_eV": 1.903, "highest_filled_state_shares": {"Si": 0.01, "O": 0.93, "Hf": 0.03, "Na": 0.03, "Mo": 0.0}, "lowest_empty_state_shares": {"Si": 0.01, "O": 0.38, "Hf": 0.02, "Na": 0.0, "Mo": 0.59}, "threshold_shift_V": -1.447, "largest_force_left_eV_per_angstrom": 0.115, "dopants": {"Mo": {"effective_coordination_number": 4.19, "oxygen_bond_angstrom": 1.796, "share_of_its_oxygens_on_Si": 0.22, "share_of_its_oxygens_on_Hf": 0.67}, "Na": {"effective_coordination_number": 4.24, "oxygen_bond_angstrom": 2.38, "share_of_its_oxygens_on_Si": 0.4, "share_of_its_oxygens_on_Hf": 0.7}}, "Si_O_Si_bridges": 43, "oxygens_on_one_Si": 10, "O_O_bonds": 0}, "structure_from_the_learned_potentials": {"cell_angstrom": [10.5, 10.5, 29.0], "elements": "Si O O O O O Si Si Si O O Si O O O O Si O Si O O Si Si O O O Si O O Si O O Si Si O Si O Si O O Si Si Si O O O O O Si O O O O O O O O O Si O O O Si O Si O Si O O O Si O Hf Hf Hf O O O O O O O O O O O O Hf Hf Hf O O Hf Hf Hf O Hf Hf O Hf Hf O O O O O Hf O O O Hf Hf O Hf O O O Hf O Hf O O O O O O O O Hf O O O O O O Hf Hf Hf O Hf O O O O O Na O O O Na O Mo Mo O Na O Na O Na O Na", "tags": "11100010111010010101100000010100011110001100100101010010101101101001010122221122211221111112112221212121112211112111221221111222221221212221112211111111111111111", "positions_angstrom": [[8.494, 5.83, 11.591], [8.913, 5.331, 10.096], [5.992, 1.004, 10.545], [1.648, 9.165, 5.808], [3.771, 7.743, 5.43], [7.476, 1.032, 6.071], [0.866, 3.432, 15.771], [8.667, 5.42, 8.484], [5.573, 4.593, 12.228], [0.496, 9.371, 12.513], [4.209, 4.991, 11.405], [5.131, 8.196, 6.217], [8.079, 9.986, 12.231], [7.151, 5.95, 8.364], [3.136, 3.356, 7.373], [4.327, 9.822, 10.068], [9.757, 3.975, 6.462], [7.076, 5.163, 12.069], [4.71, 3.02, 7.345], [0.422, 7.771, 15.297], [2.126, 4.313, 9.545], [0.182, 9.459, 6.424], [2.316, 7.725, 6.126], [6.136, 0.165, 8.093], [9.752, 8.157, 6.086], [8.655, 4.036, 7.65], [6.038, 0.501, 6.533], [1.797, 9.178, 10.278], [9.465, 2.635, 5.656], [2.871, 4.079, 10.982], [4.958, 1.707, 6.407], [1.26, 6.576, 5.707], [10.224, 6.617, 6.271], [3.28, 8.848, 10.851], [1.381, 4.517, 16.925], [5.061, 2.328, 10.447], [5.395, 7.218, 14.914], [5.891, 5.716, 7.375], [1.317, 1.88, 8.675], [0.708, 3.971, 7.179], [5.851, 10.16, 9.607], [0.821, 5.248, 13.071], [0.189, 0.71, 8.833], [9.818, 6.382, 7.843], [5.271, 4.684, 13.83], [0.458, 9.828, 8.0], [9.933, 0.17, 5.708], [5.862, 3.09, 11.667], [9.016, 1.282, 6.424], [3.501, 2.545, 10.913], [6.062, 6.858, 6.201], [0.01, 0.531, 10.423], [9.345, 1.273, 8.045], [4.539, 5.926, 8.267], [3.634, 7.422, 10.136], [2.402, 7.455, 7.736], [8.064, 7.362, 11.786], [9.585, 5.311, 5.533], [0.363, 9.5, 10.929], [1.708, 4.31, 12.062], [4.741, 8.423, 7.788], [3.283, 8.875, 12.454], [8.152, 8.849, 11.134], [5.104, 2.772, 8.889], [5.171, 5.648, 15.164], [5.697, 9.625, 5.71], [1.774, 3.389, 8.244], [9.725, 5.356, 12.57], [5.662, 4.224, 6.775], [6.161, 5.022, 16.281], [3.788, 7.325, 8.543], [6.944, 9.055, 10.029], [4.341, 4.449, 23.13], [7.841, 9.701, 23.148], [6.09, 1.784, 22.034], [7.841, 0.669, 21.756], [3.196, 4.68, 18.8], [7.351, 7.719, 17.731], [6.092, 8.407, 23.518], [4.342, 3.196, 21.546], [7.844, 8.45, 21.563], [9.595, 8.686, 10.349], [5.843, 4.211, 19.114], [6.088, 5.596, 23.563], [6.087, 0.35, 23.57], [6.032, 1.796, 19.884], [2.652, 7.484, 19.966], [8.734, 1.22, 16.435], [6.662, 5.866, 18.147], [1.779, 8.614, 13.854], [3.093, 9.181, 15.502], [4.341, 0.668, 21.748], [8.153, 8.792, 19.307], [0.615, 0.916, 19.32], [4.34, 9.703, 23.145], [0.84, 0.67, 21.749], [0.84, 4.45, 23.136], [4.557, 8.191, 19.491], [4.343, 8.448, 21.562], [4.795, 8.61, 16.279], [7.839, 4.448, 23.134], [9.858, 2.975, 16.09], [2.59, 0.353, 23.566], [9.9, 8.267, 17.78], [7.336, 2.227, 17.525], [4.342, 9.548, 18.041], [2.592, 7.038, 22.043], [9.587, 3.157, 23.509], [9.977, 9.851, 19.831], [1.747, 9.881, 18.447], [4.269, 2.901, 19.346], [1.902, 0.335, 16.423], [9.594, 8.409, 23.519], [5.998, 0.406, 18.145], [9.541, 2.177, 19.797], [8.006, 10.407, 18.045], [7.841, 5.924, 21.75], [9.59, 1.787, 22.038], [1.704, 6.986, 17.705], [9.592, 7.04, 22.044], [2.592, 5.597, 23.563], [2.456, 1.877, 19.852], [6.215, 9.527, 19.662], [8.776, 9.597, 15.503], [5.929, 10.194, 16.149], [2.592, 3.157, 23.501], [0.836, 3.196, 21.552], [9.592, 0.352, 23.57], [2.591, 1.786, 22.032], [7.84, 3.197, 21.548], [0.167, 0.936, 17.358], [9.59, 5.597, 23.564], [0.842, 5.921, 21.75], [6.065, 6.916, 19.897], [0.841, 8.447, 21.562], [7.673, 3.101, 19.329], [0.84, 9.704, 23.144], [6.091, 7.039, 22.042], [6.089, 3.155, 23.503], [0.818, 8.278, 19.37], [0.971, 10.31, 14.868], [3.6, 5.444, 15.72], [4.342, 5.922, 21.745], [2.591, 8.409, 23.516], [4.459, 6.914, 17.701], [8.459, 4.41, 15.026], [1.509, 6.682, 13.228], [1.987, 2.253, 15.803], [4.501, 1.835, 17.726], [6.976, 9.796, 14.156], [7.911, 1.588, 14.704], [2.778, 5.668, 17.394], [9.366, 8.007, 16.077], [0.752, 4.343, 14.422], [7.464, 1.618, 12.329], [8.482, 6.618, 15.535], [9.704, 0.308, 13.583], [8.306, 4.838, 18.632], [0.028, 4.718, 19.677], [9.634, 7.212, 19.969], [5.772, 2.596, 15.822]]}, "structure_after_r2SCAN": {"cell_angstrom": [10.5, 10.5, 29.0], "elements": "Si O O O O O Si Si Si O O Si O O O O Si O Si O O Si Si O O O Si O O Si O O Si Si O Si O Si O O Si Si Si O O O O O Si O O O O O O O O O Si O O O Si O Si O Si O O O Si O Hf Hf Hf O O O O O O O O O O O O Hf Hf Hf O O Hf Hf Hf O Hf Hf O Hf Hf O O O O O Hf O O O Hf Hf O Hf O O O Hf O Hf O O O O O O O O Hf O O O O O O Hf Hf Hf O Hf O O O O O Na O O O Na O Mo Mo O Na O Na O Na O Na", "tags": "11100010111010010101100000010100011110001100100101010010101101101001010122221122211221111112112221212121112211112111221221111222221221212221112211111111111111111", "positions_angstrom": [[8.404, 5.785, 11.566], [8.883, 5.29, 10.087], [5.791, 0.874, 10.541], [1.648, 9.165, 5.808], [3.771, 7.743, 5.43], [7.476, 1.032, 6.071], [0.67, 3.201, 15.642], [8.667, 5.42, 8.484], [5.492, 4.507, 12.153], [0.203, 9.073, 12.351], [4.116, 4.926, 11.37], [5.131, 8.196, 6.217], [7.89, 9.95, 12.047], [7.151, 5.95, 8.364], [3.136, 3.356, 7.373], [4.04, 9.853, 9.886], [9.757, 3.975, 6.462], [6.968, 5.14, 12.02], [4.71, 3.02, 7.345], [0.142, 7.597, 15.069], [2.094, 4.328, 9.526], [0.182, 9.459, 6.424], [2.316, 7.725, 6.126], [6.136, 0.165, 8.093], [9.752, 8.157, 6.086], [8.655, 4.036, 7.65], [6.038, 0.501, 6.533], [1.578, 8.912, 10.168], [9.465, 2.635, 5.656], [2.789, 4.013, 10.967], [4.958, 1.707, 6.407], [1.26, 6.576, 5.707], [10.224, 6.617, 6.271], [3.09, 8.82, 10.751], [1.188, 4.24, 16.827], [4.965, 2.254, 10.408], [5.091, 6.945, 14.752], [5.891, 5.716, 7.375], [1.317, 1.88, 8.675], [0.708, 3.971, 7.179], [5.629, 10.082, 9.534], [0.706, 5.102, 13.019], [0.189, 0.71, 8.833], [9.818, 6.382, 7.843], [5.154, 4.424, 13.739], [0.458, 9.828, 8.0], [9.933, 0.17, 5.708], [5.823, 3.036, 11.554], [9.016, 1.282, 6.424], [3.413, 2.482, 10.87], [6.062, 6.858, 6.201], [-0.003, 0.441, 10.406], [9.345, 1.273, 8.045], [4.539, 5.926, 8.267], [3.632, 7.409, 10.134], [2.402, 7.455, 7.736], [7.996, 7.326, 11.704], [9.585, 5.311, 5.533], [0.15, 9.333, 10.781], [1.585, 4.158, 12.009], [4.741, 8.423, 7.788], [3.069, 8.919, 12.349], [7.936, 8.784, 10.988], [5.104, 2.772, 8.889], [4.946, 5.379, 15.058], [5.697, 9.625, 5.71], [1.774, 3.389, 8.244], [9.619, 5.287, 12.538], [5.662, 4.224, 6.775], [5.975, 4.787, 16.153], [3.788, 7.325, 8.543], [6.621, 8.896, 9.999], [4.102, 4.165, 22.911], [7.602, 9.418, 22.929], [5.852, 1.501, 21.814], [7.602, 0.386, 21.537], [2.986, 4.461, 18.691], [7.134, 7.446, 17.53], [5.854, 8.123, 23.298], [4.103, 2.912, 21.326], [7.606, 8.167, 21.344], [9.32, 8.704, 10.096], [5.629, 3.943, 18.929], [5.85, 5.312, 23.344], [5.849, 0.066, 23.35], [5.792, 1.518, 19.669], [2.414, 7.205, 19.746], [8.522, 0.984, 16.244], [6.467, 5.591, 18.0], [1.565, 8.463, 13.698], [2.856, 8.979, 15.328], [4.102, 0.385, 21.529], [7.923, 8.54, 19.1], [0.384, 0.642, 19.137], [4.102, 9.419, 22.926], [0.602, 0.386, 21.53], [0.602, 4.166, 22.916], [4.311, 7.928, 19.284], [4.104, 8.164, 21.342], [4.557, 8.379, 16.076], [7.601, 4.165, 22.914], [9.657, 2.744, 15.925], [2.352, 0.069, 23.347], [9.664, 8.01, 17.549], [7.102, 1.959, 17.32], [4.109, 9.292, 17.838], [2.354, 6.755, 21.823], [9.349, 2.873, 23.289], [9.74, 9.574, 19.624], [1.513, 9.619, 18.259], [4.033, 2.647, 19.138], [1.686, 0.114, 16.256], [9.355, 8.125, 23.3], [5.77, 0.151, 17.944], [9.296, 1.888, 19.577], [7.771, 10.145, 17.832], [7.603, 5.64, 21.531], [9.351, 1.504, 21.818], [1.479, 6.75, 17.465], [9.354, 6.756, 21.824], [2.354, 5.314, 23.344], [2.24, 1.601, 19.641], [5.984, 9.257, 19.448], [8.511, 9.408, 15.295], [5.679, 9.958, 15.928], [2.353, 2.873, 23.282], [0.598, 2.913, 21.332], [9.353, 0.068, 23.351], [2.352, 1.502, 21.812], [7.602, 2.913, 21.329], [-0.055, 0.698, 17.172], [9.352, 5.313, 23.344], [0.604, 5.638, 21.53], [5.813, 6.651, 19.689], [0.603, 8.164, 21.342], [7.444, 2.824, 19.131], [0.602, 9.42, 22.925], [5.853, 6.756, 21.822], [5.851, 2.871, 23.283], [0.575, 7.994, 19.139], [0.741, 10.131, 14.687], [3.395, 5.074, 15.6], [4.104, 5.638, 21.525], [2.352, 8.126, 23.296], [4.214, 6.655, 17.496], [8.24, 4.191, 14.92], [1.463, 6.502, 13.166], [1.783, 2.018, 15.624], [4.264, 1.593, 17.513], [6.73, 9.739, 13.936], [7.72, 1.412, 14.521], [2.577, 5.421, 17.26], [9.089, 7.8, 15.848], [0.587, 4.167, 14.335], [7.409, 1.58, 12.17], [8.216, 6.427, 15.248], [9.519, 0.135, 13.41], [8.104, 4.553, 18.444], [-0.194, 4.432, 19.438], [9.396, 6.931, 19.74], [5.536, 2.337, 15.623]]}, "run_times": ["melt and quench of 2 cells with the learned potential PET-MAD, 64 runs (161 atoms): 1,928 to 7,036 s each on 4 vCPUs (AMD EPYC, Intel Xeon).", "r²SCAN relaxation, 127 runs (161 atoms): 103 to 718 s each on 16 vCPUs (AMD EPYC, Intel Xeon).", "HSE06 single point, 4 runs (161 atoms): 745 to 790 s each on 16 vCPUs (AMD EPYC, Intel Xeon)."]}